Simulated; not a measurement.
{"material": "GdSi on GaN(10-10)", "family": "contacts to nitride semiconductors", "design": {"semiconductor": "GaN", "face": "(10-10)", "contact": "GdSi"}, "name": "GdSi on GaN(10-10)", "semiconductor": "GaN", "semiconductor_face": "(10-10)", "contact": "GdSi", "contact_structure": "FeB type", "contact_space_group": "Pnma", "spin": "none, so any magnetic order is left out", "terminating_element": null, "segregated_element": null, "method": "Periodic cells of alternating semiconductor and contact, each with two interfaces and its own orientation of the contact, which takes the strain. The learned potential PET-MAD chose each cell's endings and arrangement. Our DFT code then relaxed all but the semiconductor's middle in r²SCAN (PAW, 480 eV). A barrier joins r²SCAN's Fermi level to the bulk's HSE06 band edges through the electrostatic potential in that middle, with spin–orbit coupling in the valence edge. It and the interface energy are means of the cell's two interfaces. The interface energy is against the bulk semiconductor and the strained contact, whose strain energy is the learned potential's, at the chemical potentials given, which are in the middle of any range that is left free, and against the pure element for any added atoms. That with no reservoir has each cell at the potentials that favour it least, of those that the two crystals allow. A relaxation has settled once its forces are under 0.12 eV/Å and the next step promises under 0.03 eV, or once they are under 0.35 eV/Å and two steps have gained under 0.03 eV.", "check_against_measurements": {"summary": "This method failed its comparison with measurements on such contacts. Against published electron barriers of 13 contacts on GaN and AlN, it was 1.16 eV off (root mean square), though studies of n-type and p-type layers differ by more than that among themselves. Within one study, the difference between two contacts was 1.00 eV off, which is worse than the 0.42 eV of predicting none. AlGaN₂, BN, most compounds and interface energies are unchecked. That comparison came before the search was made to favour stoichiometric faces, and a rerun of most of its cases was still worse than predicting none. The calculated gaps of GaN and AlN are 3.15 and 5.61 eV, against a measured 3.43 (Liu et al., MRS Proceedings) and 6.02 (Physical Review B 82, 075208, 2010). So these values are this method's, and aren't known to be a real contact's.", "properties": {}}, "known_limit": "Where our DFT code holds a lanthanide's 4f shell in the core, it uses pslibrary's PAW files with an added f projector. That projector was set by agreement with VASP, so a repeat in VASP isn't wholly independent.", "notes": ["the 4f electrons of Gd are held in the core, as for a trivalent atom", "every interface is clean and at 0 K; the search lets the outer 3 to 4 Å of each crystal mix, which for a reactive metal can take up most or all of the contact, as that may be only 11 Å thick", "the search is short and can miss the lowest arrangement, and the barriers have no image lowering or band bending", "the k-mesh is shifted to leave out the zone's centre, so states at a band's very edge aren't sampled; a negative barrier means that the Fermi level lies in the band, and its size is rough", "VASP supplied the band edges' small steps from the k-mesh to the true extrema, and the spin–orbit shift", "the learned potential was given Y in place of Gd", "in choosing the cells, any more or less N than a stoichiometric face has was priced at whichever end of the semiconductor's range of chemical potentials favours it least"], "caution": "Some of these results are doubtful; see the notes after them.", "electron_barrier_eV": 0.81, "hole_barrier_eV": 2.34, "hse06_band_gap_eV": 3.15, "interface_energy_J_per_m2": 0.63, "interface_energy_with_no_reservoir_J_per_m2": 1.45, "values_are": "means over the cells", "cells_without_a_result": 0, "barrier_standard_error_eV": 0.27, "barrier_standard_error_is": "from the 0.27 eV by which such a contact's cells usually scatter", "chemical_potentials_against_the_elements_eV": {"Ga": -0.65, "N": -0.65, "Gd": -0.91, "Si": -0.91}, "cells": [{"contact_face": "(100)", "contact_strains_percent": [6.4, -6.6], "area_angstrom2": 66.2, "formula": "Ga63Gd24N65Si18", "electron_barrier_eV": 0.81, "hole_barrier_eV": 2.34, "interface_energy_J_per_m2": 0.63, "rough_electron_barriers_at_the_semiconductors_upper_and_lower_faces_from_the_field_in_its_middle_eV": [0.87, 0.76], "k_mesh": [4, 4, 1], "largest_force_eV_per_angstrom": 0.104, "relaxation_settled": true, "thickest_mixed_layer_angstrom": 2.7, "contact_atoms": 42, "contact_atoms_over_3.6_angstrom_from_the_semiconductors": 22, "structure_from_the_learned_potential": {"lattice_angstrom": [[3.188, 5.194, 0.0], [-9.565, 5.194, 0.0], [-0.022, 1.702, 36.479]], "species": ["Si", "Si", "Si", "Si", "Si", "Si", "Gd", "Gd", "Ga", "Gd", "Gd", "Gd", "Gd", "N", "Ga", "N", "N", "Ga", "N", "Ga", "N", "Ga", "N", "Ga", "N", "Ga", "N", "Ga", "Ga", "N", "Ga", "N", "N", "Ga", "N", "Ga", "N", "N", "N", "Ga", "N", "Ga", "Ga", "Ga", "Ga", "N", "Ga", "N", "Ga", "N", "Ga", "N", "Ga", "N", "Ga", "N", "Ga", "N", "Ga", "N", "Ga", "N", "Ga", "N", "Ga", "N", "Ga", "N", "Ga", "N", "Ga", "N", "Ga", "N", "Ga", "N", "Ga", "N", "Ga", "N", "Ga", "N", "Ga", "N", "Ga", "N", "Ga", "N", "Ga", "N", "Ga", "N", "Ga", "N", "Ga", "N", "Ga", "N", "Ga", "N", "Ga", "N", "Ga", "N", "Ga", "N", "Ga", "N", "Ga", "Ga", "N", "Ga", "N", "Ga", "N", "N", "N", "Ga", "N", "Ga", "N", "Ga", "N", "Ga", "N", "Ga", "N", "Ga", "Ga", "N", "Ga", "N", "N", "Ga", "N", "Ga", "Ga", "N", "N", "Gd", "Gd", "Gd", "Gd", "Gd", "Gd", "N", "Si", "Si", "Si", "Si", "Si", "Si", "Gd", "Gd", "Gd", "Gd", "Gd", "Gd", "Si", "Si", "Si", "Si", "Si", "Si", "Gd", "Gd", "Gd", "Gd", "Gd", "Gd"], "cartesian_positions_angstrom": [[0.992, 5.26, -14.583], [-5.261, 8.783, -14.6], [-2.033, 7.139, -14.548], [-4.374, 6.711, -14.232], [-7.622, 8.255, -14.123], [-1.391, 4.968, -13.776], [0.184, 0.434, -13.031], [-2.811, 2.322, -12.585], [-3.972, 5.178, -12.505], [-3.188, 8.586, -12.196], [0.327, 3.62, -11.929], [-6.231, 7.133, -11.837], [-1.709, 5.504, -10.426], [-1.53, 3.192, -10.384], [-7.996, 5.199, -10.301], [-4.812, 8.345, -10.268], [-4.864, 2.988, -10.256], [1.692, 5.355, -10.231], [1.664, 3.2, -10.184], [-4.833, 5.016, -10.074], [-6.402, 5.828, -9.248], [-3.095, 2.62, -9.255], [0.065, 0.626, -9.195], [0.028, 2.574, -9.209], [0.12, 5.879, -9.177], [-3.321, 7.735, -9.158], [-3.382, 5.794, -9.086], [-6.386, 7.831, -9.104], [0.02, 5.198, -7.373], [-3.183, 3.228, -7.408], [-6.387, 5.2, -7.356], [-0.001, 3.236, -7.397], [-3.202, 8.434, -7.38], [-6.369, 10.398, -7.346], [-6.366, 8.44, -7.321], [-3.209, 5.169, -7.287], [-1.588, 5.825, -6.451], [-7.968, 5.841, -6.442], [1.602, 5.83, -6.434], [-1.589, 7.779, -6.462], [-4.805, 5.826, -6.412], [-1.592, 2.592, -6.449], [-7.984, 7.794, -6.426], [-4.776, 7.781, -6.403], [-1.59, 5.196, -4.592], [-1.595, 3.238, -4.619], [1.596, 5.198, -4.589], [1.591, 3.24, -4.605], [-4.789, 5.184, -4.576], [-4.782, 3.229, -4.625], [-7.97, 5.201, -4.589], [-4.78, 8.439, -4.596], [-3.188, 2.599, -3.682], [0.0, 5.836, -3.682], [0.0, 2.599, -3.682], [0.0, 0.642, -3.682], [-3.188, 7.792, -3.682], [-3.188, 5.836, -3.682], [-6.377, 7.792, -3.682], [-6.377, 5.836, -3.682], [0.0, 5.196, -1.841], [0.0, 3.239, -1.841], [0.0, 0.002, -1.841], [-6.377, 8.433, -1.841], [-3.188, 5.196, -1.841], [-3.188, 3.239, -1.841], [-6.377, 5.196, -1.841], [-3.188, 8.433, -1.841], [-1.594, 2.599, -0.92], [1.594, 5.836, -0.92], [1.594, 2.599, -0.92], [-7.971, 5.836, -0.92], [-4.783, 2.599, -0.92], [-1.594, 5.836, -0.92], [-4.783, 7.792, -0.92], [-4.783, 5.836, -0.92], [1.594, 5.196, 0.92], [1.594, 3.239, 0.92], [-7.971, 5.196, 0.92], [-4.783, 8.433, 0.92], [-1.594, 5.196, 0.92], [-1.594, 3.239, 0.92], [-4.783, 5.196, 0.92], [-4.783, 3.239, 0.92], [0.0, 2.599, 1.841], [0.0, 0.642, 1.841], [-6.377, 7.792, 1.841], [-6.377, 5.836, 1.841], [-3.188, 2.599, 1.841], [0.0, 5.836, 1.841], [-3.188, 7.792, 1.841], [-3.188, 5.836, 1.841], [0.0, 0.002, 3.682], [-6.377, 8.433, 3.682], [-6.377, 5.196, 3.682], [-3.188, 8.433, 3.682], [0.0, 5.196, 3.682], [0.0, 3.239, 3.682], [-3.188, 5.196, 3.682], [-3.188, 3.239, 3.682], [1.597, 2.596, 4.578], [-7.969, 5.833, 4.601], [-4.778, 7.79, 4.599], [-4.779, 5.832, 4.625], [-1.594, 2.6, 4.576], [1.592, 5.838, 4.598], [-4.788, 2.607, 4.602], [-1.6, 5.843, 4.612], [-7.968, 5.179, 6.418], [1.585, 5.192, 6.42], [-1.591, 3.248, 6.406], [-1.608, 5.206, 6.443], [1.603, 3.237, 6.414], [-4.761, 5.204, 6.464], [-4.799, 3.251, 6.458], [-4.775, 8.42, 6.457], [0.005, 0.629, 7.336], [0.007, 2.59, 7.297], [-0.014, 5.862, 7.344], [-3.18, 2.621, 7.316], [-6.381, 5.831, 7.368], [-6.387, 7.785, 7.338], [-3.179, 5.857, 7.446], [-3.191, 7.811, 7.419], [0.037, 3.286, 9.09], [-6.366, 10.332, 9.13], [-3.112, 3.291, 9.114], [-6.402, 5.208, 9.163], [0.018, 5.227, 9.153], [-6.407, 8.374, 9.193], [-3.131, 5.22, 9.289], [-3.264, 8.437, 9.305], [1.598, 5.855, 10.059], [-1.556, 2.726, 10.054], [-8.038, 5.816, 10.217], [1.538, 2.7, 10.212], [-4.889, 7.71, 10.237], [-4.804, 5.645, 10.313], [-1.528, 5.662, 10.415], [-4.628, 2.716, 10.569], [-0.409, 1.016, 11.873], [-6.964, 4.655, 11.939], [-0.465, 4.613, 12.227], [-3.894, 6.121, 12.548], [-6.756, 7.969, 13.006], [-5.914, 6.015, 13.277], [-5.184, 3.267, 13.815], [-2.358, 1.761, 13.877], [-8.686, 5.236, 14.185], [-1.433, 6.268, 14.498], [1.736, 4.861, 14.6], [-4.332, 8.421, 14.613], [0.224, 2.381, 15.623], [-2.884, 4.006, 15.639], [-6.018, 5.732, 15.5], [-6.128, 9.18, 16.83], [0.246, 5.779, 16.903], [-2.874, 7.445, 16.825], [-7.691, 6.553, 17.875], [-1.335, 3.086, 17.947], [-4.498, 4.796, 17.889], [1.006, 3.502, 18.556], [-2.187, 5.239, 18.585], [-5.342, 6.95, 18.517], [-0.562, 0.853, 19.638], [-3.792, 2.58, 19.65], [-6.934, 4.276, 19.57], [-6.945, 7.681, 20.796], [-0.633, 4.317, 20.884], [-3.81, 5.998, 20.879]]}, "structure_relaxed_in_r2scan": {"lattice_angstrom": [[3.188, 5.194, 0.0], [-9.565, 5.194, 0.0], [0.049, 1.775, 36.64]], "species": ["Si", "Si", "Si", "Si", "Si", "Si", "Gd", "Gd", "Ga", "Gd", "Gd", "Gd", "Gd", "N", "Ga", "N", "N", "Ga", "N", "Ga", "N", "Ga", "N", "Ga", "N", "Ga", "N", "Ga", "Ga", "N", "Ga", "N", "N", "Ga", "N", "Ga", "N", "N", "N", "Ga", "N", "Ga", "Ga", "Ga", "Ga", "N", "Ga", "N", "Ga", "N", "Ga", "N", "Ga", "N", "Ga", "N", "Ga", "N", "Ga", "N", "Ga", "N", "Ga", "N", "Ga", "N", "Ga", "N", "Ga", "N", "Ga", "N", "Ga", "N", "Ga", "N", "Ga", "N", "Ga", "N", "Ga", "N", "Ga", "N", "Ga", "N", "Ga", "N", "Ga", "N", "Ga", "N", "Ga", "N", "Ga", "N", "Ga", "N", "Ga", "N", "Ga", "N", "Ga", "N", "Ga", "N", "Ga", "N", "Ga", "Ga", "N", "Ga", "N", "Ga", "N", "N", "N", "Ga", "N", "Ga", "N", "Ga", "N", "Ga", "N", "Ga", "N", "Ga", "Ga", "N", "Ga", "N", "N", "Ga", "N", "Ga", "Ga", "N", "N", "Gd", "Gd", "Gd", "Gd", "Gd", "Gd", "N", "Si", "Si", "Si", "Si", "Si", "Si", "Gd", "Gd", "Gd", "Gd", "Gd", "Gd", "Si", "Si", "Si", "Si", "Si", "Si", "Gd", "Gd", "Gd", "Gd", "Gd", "Gd"], "cartesian_positions_angstrom": [[0.943, 5.203, -14.603], [-5.288, 8.769, -14.62], [-2.039, 7.065, -14.603], [-4.43, 6.664, -14.288], [-7.644, 8.203, -14.186], [-1.402, 4.875, -13.868], [0.168, 0.438, -13.021], [-2.822, 2.312, -12.613], [-3.98, 5.147, -12.561], [-3.158, 8.557, -12.298], [0.311, 3.591, -11.95], [-6.182, 7.169, -11.85], [-1.717, 5.531, -10.478], [-1.527, 3.19, -10.351], [-7.977, 5.228, -10.293], [-4.805, 8.398, -10.218], [-4.849, 2.991, -10.21], [1.686, 5.329, -10.212], [1.667, 3.23, -10.129], [-4.835, 5.026, -10.145], [-6.389, 5.861, -9.246], [-3.104, 2.623, -9.254], [0.063, 0.642, -9.185], [0.027, 2.588, -9.203], [0.125, 5.882, -9.165], [-3.307, 7.747, -9.166], [-3.394, 5.796, -9.095], [-6.363, 7.854, -9.099], [0.018, 5.207, -7.382], [-3.179, 3.234, -7.385], [-6.382, 5.214, -7.386], [-0.002, 3.244, -7.371], [-3.199, 8.445, -7.36], [-6.368, 10.409, -7.355], [-6.364, 8.454, -7.295], [-3.21, 5.176, -7.31], [-1.592, 5.834, -6.447], [-7.962, 5.849, -6.438], [1.603, 5.837, -6.425], [-1.589, 7.786, -6.465], [-4.805, 5.837, -6.41], [-1.594, 2.596, -6.447], [-7.981, 7.8, -6.429], [-4.772, 7.789, -6.406], [-1.591, 5.199, -4.604], [-1.595, 3.241, -4.604], [1.595, 5.198, -4.597], [1.591, 3.242, -4.592], [-4.789, 5.187, -4.589], [-4.781, 3.232, -4.612], [-7.969, 5.202, -4.601], [-4.78, 8.442, -4.582], [-3.188, 2.599, -3.682], [0.0, 5.836, -3.682], [0.0, 2.599, -3.682], [0.0, 0.642, -3.682], [-3.188, 7.792, -3.682], [-3.188, 5.836, -3.682], [-6.377, 7.792, -3.682], [-6.377, 5.836, -3.682], [0.0, 5.196, -1.841], [0.0, 3.239, -1.841], [0.0, 0.002, -1.841], [-6.377, 8.433, -1.841], [-3.188, 5.196, -1.841], [-3.188, 3.239, -1.841], [-6.377, 5.196, -1.841], [-3.188, 8.433, -1.841], [-1.594, 2.599, -0.92], [1.594, 5.836, -0.92], [1.594, 2.599, -0.92], [-7.971, 5.836, -0.92], [-4.783, 2.599, -0.92], [-1.594, 5.836, -0.92], [-4.783, 7.792, -0.92], [-4.783, 5.836, -0.92], [1.594, 5.196, 0.92], [1.594, 3.239, 0.92], [-7.971, 5.196, 0.92], [-4.783, 8.433, 0.92], [-1.594, 5.196, 0.92], [-1.594, 3.239, 0.92], [-4.783, 5.196, 0.92], [-4.783, 3.239, 0.92], [0.0, 2.599, 1.841], [0.0, 0.642, 1.841], [-6.377, 7.792, 1.841], [-6.377, 5.836, 1.841], [-3.188, 2.599, 1.841], [0.0, 5.836, 1.841], [-3.188, 7.792, 1.841], [-3.188, 5.836, 1.841], [0.0, 0.002, 3.682], [-6.377, 8.433, 3.682], [-6.377, 5.196, 3.682], [-3.188, 8.433, 3.682], [0.0, 5.196, 3.682], [0.0, 3.239, 3.682], [-3.188, 5.196, 3.682], [-3.188, 3.239, 3.682], [1.595, 2.594, 4.59], [-7.973, 5.832, 4.594], [-4.78, 7.79, 4.607], [-4.781, 5.834, 4.606], [-1.593, 2.597, 4.585], [1.593, 5.835, 4.59], [-4.79, 2.604, 4.609], [-1.599, 5.842, 4.596], [-7.989, 5.176, 6.428], [1.58, 5.181, 6.425], [-1.59, 3.244, 6.4], [-1.614, 5.199, 6.437], [1.588, 3.228, 6.416], [-4.774, 5.199, 6.455], [-4.807, 3.249, 6.448], [-4.791, 8.421, 6.447], [-0.018, 0.619, 7.348], [-0.006, 2.582, 7.332], [-0.017, 5.856, 7.32], [-3.185, 2.613, 7.312], [-6.392, 5.824, 7.338], [-6.396, 7.776, 7.353], [-3.188, 5.857, 7.397], [-3.206, 7.808, 7.424], [0.024, 3.273, 9.117], [-6.402, 10.316, 9.173], [-3.102, 3.289, 9.082], [-6.426, 5.194, 9.149], [-0.004, 5.227, 9.142], [-6.414, 8.36, 9.188], [-3.154, 5.225, 9.255], [-3.286, 8.42, 9.284], [1.548, 5.797, 10.142], [-1.587, 2.758, 10.108], [-8.05, 5.807, 10.178], [1.548, 2.676, 10.219], [-4.904, 7.69, 10.271], [-4.82, 5.624, 10.254], [-1.554, 5.695, 10.332], [-4.629, 2.75, 10.579], [-0.353, 1.114, 11.914], [-6.909, 4.679, 11.952], [-0.314, 4.707, 12.13], [-3.787, 6.118, 12.597], [-6.684, 7.996, 13.014], [-5.83, 6.016, 13.284], [-5.093, 3.266, 13.825], [-2.294, 1.809, 13.966], [-8.599, 5.288, 14.225], [-1.39, 6.246, 14.491], [1.804, 4.911, 14.586], [-4.277, 8.44, 14.62], [0.291, 2.447, 15.683], [-2.839, 4.051, 15.713], [-5.936, 5.79, 15.542], [-6.058, 9.236, 16.876], [0.292, 5.817, 16.914], [-2.816, 7.467, 16.846], [-7.626, 6.585, 17.94], [-1.299, 3.081, 18.034], [-4.469, 4.829, 17.972], [1.056, 3.54, 18.606], [-2.142, 5.237, 18.64], [-5.271, 6.996, 18.577], [-0.51, 0.852, 19.717], [-3.761, 2.568, 19.712], [-6.876, 4.314, 19.668], [-6.908, 7.696, 20.859], [-0.578, 4.314, 20.967], [-3.757, 6.024, 20.972]]}}], "notes_on_the_results": {"notes": ["in its cell the two crystals have mixed, so the interface isn't abrupt: the barrier there is that of the mixed layer found, and not of the contact's own crystal and face, and the interface energy includes the heat of that reaction, as far as this thin cell and short search let it go", "the search could add or remove atoms at the chemical potentials given, as if from a reservoir, and the interface energy includes what that gained; had the two crystals been their only source, with pure elements left over, the same cells would give 1.45 J/m², or less if those elements reacted in turn"]}, "run_times": ["structure search with the learned potential PET-MAD (170 atoms): 737 s on 16 vCPUs (AMD EPYC).", "r²SCAN relaxation in our DFT code (170 atoms): 569 s on 16 vCPUs (AMD EPYC).", "r²SCAN single point in our DFT code (170 atoms): 974 s on 16 vCPUs (AMD EPYC)."]}